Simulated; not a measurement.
{"material": "amorphous Sc₀.₈Pr₀.₂O₁.₅ on GaN", "family": "amorphous insulators on GaN and silicon carbide", "design": {"channel": "GaN", "host": "Sc", "guest": "Pr", "share": 0.2, "nitrogen": 0}, "what": "one periodic stack of amorphous Sc₀.₈Pr₀.₂O₁.₅ and GaN(0001), with two interfaces", "formula": "Ga120Pr9Sc35H18N120O75", "method": "Quenched from the melt with the learned potential PET-MAD, and partly relaxed in r²SCAN (our DFT code) with the channel's inner planes held. The barriers use this stack's line-up, HSE06 edges for the channel, and dielectric-dependent PBE0 edges for the vibrating glass. The channel is two mirrored halves, whose backs are capped with hydrogen and face each other across a gap.", "check_against_measurements": {"summary": "Barriers for holes were compared with 18 photoemission values from three groups, mostly of simple oxides on GaN. A change of insulator within one group's values was 0.63 eV off, against 1.03 eV for predicting no change, but among the metal oxides alone it was hardly better than predicting no change. Barriers for electrons failed the same check (1.6 eV off, no better than no change), and oxynitrides, the interface's own dipole and the other properties are unchecked.", "properties": {"barrier for holes": {"bar": "missed, with an error in a change of 0.63 eV, where 0.5 was allowed and predicting no change gives 1.03", "least_change_taken_as_resolved": "0.65 eV"}}, "failed": {"barrier for electrons": "an error in a change of 1.63 eV, against a bar of 0.50 and 1.60 for predicting no change"}}, "known_limit": "Against 12 measured cases on GaN and SiC, ten of this method's conduction edges were within about 0.8 eV, as often high as low. MgO's was about 3 eV too low, and that of an oxide of Al and Ti 1.5 eV too high. So a change in the barrier for electrons between insulators was no better than predicting none. Where our DFT code holds a lanthanide's 4f shell in the core, it uses pslibrary's PAW files with an added f projector. That projector was set by agreement with VASP, so a repeat in VASP isn't wholly independent.", "caveats": ["The learned potential treated Pr as La. DFT has Pr with its 4f shell in the core, so the edges leave out any 4f levels.", "By our own rule, a cell is partly crystallised if its cations' strongest Bragg peak is over half a perfect crystal's. Glassy ones have 0.15 to 0.4 of it, and some lie between.", "The hybrid's gaps of these glasses can miss those of real films by about 2 eV either way. Silica's is 9.9 eV against a measured 8.9 (Afanas'ev and Stesmans, 2000), and MgO's barriers on GaN are 2.3 eV for holes and 0.1 for electrons, against a measured 1.2 and 2.8 (Supardan and colleagues, 2019)."], "quench_ps": 13.8, "partly_crystallised": false, "strongest_bragg_peak_of_the_cations": 0.494, "barriers_ev": {"electrons": 1.27, "holes": 1.285}, "r2scan_gap_at_one_k_point_ev": 2.344, "largest_force_left_ev_angstrom": 0.069, "structure_from_learned_potential": {"lattice_angstrom": [[9.567, 5.524, 0.0], [-9.567, 5.524, 0.0], [0.0, 0.0, 46.829]], "sites_fractional": [["Ga", 0.9981, 0.5008, 0.5987], ["Ga", 0.1681, 0.8364, 0.599], ["Ga", 0.0007, 0.0026, 0.5983], ["Ga", 0.1662, 0.3342, 0.5982], ["Ga", 0.3345, 0.6704, 0.5979], ["Ga", 0.3327, 0.1675, 0.5999], ["Ga", 0.5004, 0.5006, 0.5985], ["Ga", 0.6668, 0.8352, 0.5981], ["Ga", 0.4999, 0.002, 0.5998], ["Ga", 0.6677, 0.3346, 0.6004], ["Ga", 0.8332, 0.6671, 0.5984], ["Ga", 0.8307, 0.1687, 0.6], ["N", 0.1658, 0.6684, 0.5854], ["N", 0.3327, 0.0024, 0.5854], ["N", 0.1668, 0.1685, 0.5851], ["N", 0.3335, 0.5011, 0.5853], ["N", 0.5011, 0.8358, 0.5848], ["N", 0.5003, 0.3331, 0.5861], ["N", 0.6666, 0.6668, 0.5849], ["N", 0.8338, 0.0036, 0.5856], ["N", 0.6661, 0.1687, 0.5859], ["N", 0.8325, 0.5006, 0.5851], ["N", 0.0003, 0.8351, 0.5855], ["N", 0.999, 0.3343, 0.5855], ["Ga", 0.1664, 0.667, 0.5437], ["Ga", 0.3334, 0.0005, 0.5439], ["Ga", 0.1671, 0.1669, 0.5436], ["Ga", 0.3335, 0.5001, 0.5436], ["Ga", 0.5003, 0.8341, 0.5435], ["Ga", 0.5002, 0.3329, 0.5441], ["Ga", 0.6667, 0.6666, 0.5435], ["Ga", 0.8335, 0.0009, 0.5438], ["Ga", 0.6666, 0.1669, 0.5442], ["Ga", 0.8329, 0.4997, 0.5437], ["Ga", 0.0002, 0.8335, 0.5437], ["Ga", 0.9996, 0.3332, 0.5438], ["N", 0.0, 0.5, 0.53], ["N", 0.1667, 0.8333, 0.53], ["N", 0.0, 0.0, 0.53], ["N", 0.1667, 0.3333, 0.53], ["N", 0.3333, 0.6667, 0.53], ["N", 0.3333, 0.1667, 0.53], ["N", 0.5, 0.5, 0.53], ["N", 0.6667, 0.8333, 0.53], ["N", 0.5, 0.0, 0.53], ["N", 0.6667, 0.3333, 0.53], ["N", 0.8333, 0.6667, 0.53], ["N", 0.8333, 0.1667, 0.53], ["Ga", 0.0, 0.5, 0.4882], ["Ga", 0.1667, 0.8333, 0.4882], ["Ga", 0.0, 0.0, 0.4882], ["Ga", 0.1667, 0.3333, 0.4882], ["Ga", 0.3333, 0.6667, 0.4882], ["Ga", 0.3333, 0.1667, 0.4882], ["Ga", 0.5, 0.5, 0.4882], ["Ga", 0.6667, 0.8333, 0.4882], ["Ga", 0.5, 0.0, 0.4882], ["Ga", 0.6667, 0.3333, 0.4882], ["Ga", 0.8333, 0.6667, 0.4882], ["Ga", 0.8333, 0.1667, 0.4882], ["N", 0.1667, 0.6667, 0.4746], ["N", 0.3333, 1.0, 0.4746], ["N", 0.1667, 0.1667, 0.4746], ["N", 0.3333, 0.5, 0.4746], ["N", 0.5, 0.8333, 0.4746], ["N", 0.5, 0.3333, 0.4746], ["N", 0.6667, 0.6667, 0.4746], ["N", 0.8333, 1.0, 0.4746], ["N", 0.6667, 0.1667, 0.4746], ["N", 0.8333, 0.5, 0.4746], ["N", 0.0, 0.8333, 0.4746], ["N", 1.0, 0.3333, 0.4746], ["Ga", 0.1667, 0.6667, 0.4328], ["Ga", 0.3333, 1.0, 0.4328], ["Ga", 0.1667, 0.1667, 0.4328], ["Ga", 0.3333, 0.5, 0.4328], ["Ga", 0.5, 0.8333, 0.4328], ["Ga", 0.5, 0.3333, 0.4328], ["Ga", 0.6667, 0.6667, 0.4328], ["Ga", 0.8333, 1.0, 0.4328], ["Ga", 0.6667, 0.1667, 0.4328], ["Ga", 0.8333, 0.5, 0.4328], ["Ga", 0.0, 0.8333, 0.4328], ["Ga", 1.0, 0.3333, 0.4328], ["N", 0.0, 0.5, 0.4191], ["N", 0.1667, 0.8333, 0.4191], ["N", 0.0, 0.0, 0.4191], ["N", 0.1667, 0.3333, 0.4191], ["N", 0.3333, 0.6667, 0.4191], ["N", 0.3333, 0.1667, 0.4191], ["N", 0.5, 0.5, 0.4191], ["N", 0.6667, 0.8333, 0.4191], ["N", 0.5, 0.0, 0.4191], ["N", 0.6667, 0.3333, 0.4191], ["N", 0.8333, 0.6667, 0.4191], ["N", 0.8333, 0.1667, 0.4191], ["Ga", 0.0, 0.5, 0.3773], ["Ga", 0.1667, 0.8333, 0.3773], ["Ga", 0.0, 0.0, 0.3773], ["Ga", 0.1667, 0.3333, 0.3773], ["Ga", 0.3333, 0.6667, 0.3773], ["Ga", 0.3333, 0.1667, 0.3773], ["Ga", 0.5, 0.5, 0.3773], ["Ga", 0.6667, 0.8333, 0.3773], ["Ga", 0.5, 0.0, 0.3773], ["Ga", 0.6667, 0.3333, 0.3773], ["Ga", 0.8333, 0.6667, 0.3773], ["Ga", 0.8333, 0.1667, 0.3773], ["N", 0.1667, 0.6667, 0.3636], ["N", 0.3333, 1.0, 0.3636], ["N", 0.1667, 0.1667, 0.3636], ["N", 0.3333, 0.5, 0.3636], ["N", 0.5, 0.8333, 0.3636], ["N", 0.5, 0.3333, 0.3636], ["N", 0.6667, 0.6667, 0.3636], ["N", 0.8333, 1.0, 0.3636], ["N", 0.6667, 0.1667, 0.3636], ["N", 0.8333, 0.5, 0.3636], ["N", 0.0, 0.8333, 0.3636], ["N", 1.0, 0.3333, 0.3636], ["H", 0.3333, 1.0, 0.3419], ["H", 0.1667, 0.1667, 0.3419], ["H", 0.3333, 0.5, 0.3419], ["H", 0.5, 0.8333, 0.3419], ["H", 0.6667, 0.6667, 0.3419], ["H", 0.6667, 0.1667, 0.3419], ["H", 0.8333, 0.5, 0.3419], ["H", 0.0, 0.8333, 0.3419], ["H", 1.0, 0.3333, 0.3419], ["Ga", 0.0039, 0.5003, 0.9996], ["Ga", 0.1683, 0.8294, 0.0001], ["Ga", 0.0036, 0.9966, 0.0016], ["Ga", 0.1709, 0.3329, 0.0007], ["Ga", 0.3317, 0.6644, 0.0009], ["Ga", 0.3344, 0.1649, 0.9987], ["Ga", 0.5024, 0.4996, 0.9995], ["Ga", 0.667, 0.8288, 0.0011], ["Ga", 0.5014, 0.9934, 0.9988], ["Ga", 0.6669, 0.3277, 0.9996], ["Ga", 0.8337, 0.6635, 0.9985], ["Ga", 0.8405, 0.1635, 0.9998], ["N", 0.1666, 0.6647, 0.0147], ["N", 0.3369, 0.9995, 0.0125], ["N", 0.1704, 0.1648, 0.0142], ["N", 0.3369, 0.5, 0.0137], ["N", 0.5006, 0.8308, 0.0141], ["N", 0.5011, 0.3302, 0.0129], ["N", 0.6685, 0.6628, 0.0138], ["N", 0.835, 0.9956, 0.0141], ["N", 0.6694, 0.162, 0.0122], ["N", 0.833, 0.496, 0.0125], ["N", 0.9998, 0.8273, 0.0136], ["N", 0.0039, 0.3338, 0.0137], ["Ga", 0.1665, 0.6664, 0.0558], ["Ga", 0.334, 0.0002, 0.0548], ["Ga", 0.1677, 0.1666, 0.0556], ["Ga", 0.3341, 0.5002, 0.0554], ["Ga", 0.5001, 0.8333, 0.0556], ["Ga", 0.5, 0.3328, 0.055], ["Ga", 0.6671, 0.6659, 0.0554], ["Ga", 0.8335, 0.9996, 0.0556], ["Ga", 0.667, 0.1659, 0.0548], ["Ga", 0.8335, 0.4998, 0.0548], ["Ga", 0.9997, 0.8319, 0.0553], ["Ga", 0.0007, 0.3338, 0.0553], ["N", 0.0, 0.5, 0.0691], ["N", 0.1667, 0.8333, 0.0691], ["N", 0.0, 0.0, 0.0691], ["N", 0.1667, 0.3333, 0.0691], ["N", 0.3333, 0.6667, 0.0691], ["N", 0.3333, 0.1667, 0.0691], ["N", 0.5, 0.5, 0.0691], ["N", 0.6667, 0.8333, 0.0691], ["N", 0.5, 0.0, 0.0691], ["N", 0.6667, 0.3333, 0.0691], ["N", 0.8333, 0.6667, 0.0691], ["N", 0.8333, 0.1667, 0.0691], ["Ga", 0.0, 0.5, 0.1109], ["Ga", 0.1667, 0.8333, 0.1109], ["Ga", 0.0, 0.0, 0.1109], ["Ga", 0.1667, 0.3333, 0.1109], ["Ga", 0.3333, 0.6667, 0.1109], ["Ga", 0.3333, 0.1667, 0.1109], ["Ga", 0.5, 0.5, 0.1109], ["Ga", 0.6667, 0.8333, 0.1109], ["Ga", 0.5, 0.0, 0.1109], ["Ga", 0.6667, 0.3333, 0.1109], ["Ga", 0.8333, 0.6667, 0.1109], ["Ga", 0.8333, 0.1667, 0.1109], ["N", 0.1667, 0.6667, 0.1246], ["N", 0.3333, 1.0, 0.1246], ["N", 0.1667, 0.1667, 0.1246], ["N", 0.3333, 0.5, 0.1246], ["N", 0.5, 0.8333, 0.1246], ["N", 0.5, 0.3333, 0.1246], ["N", 0.6667, 0.6667, 0.1246], ["N", 0.8333, 1.0, 0.1246], ["N", 0.6667, 0.1667, 0.1246], ["N", 0.8333, 0.5, 0.1246], ["N", 0.0, 0.8333, 0.1246], ["N", 1.0, 0.3333, 0.1246], ["Ga", 0.1667, 0.6667, 0.1664], ["Ga", 0.3333, 1.0, 0.1664], ["Ga", 0.1667, 0.1667, 0.1664], ["Ga", 0.3333, 0.5, 0.1664], ["Ga", 0.5, 0.8333, 0.1664], ["Ga", 0.5, 0.3333, 0.1664], ["Ga", 0.6667, 0.6667, 0.1664], ["Ga", 0.8333, 1.0, 0.1664], ["Ga", 0.6667, 0.1667, 0.1664], ["Ga", 0.8333, 0.5, 0.1664], ["Ga", 0.0, 0.8333, 0.1664], ["Ga", 1.0, 0.3333, 0.1664], ["N", 0.0, 0.5, 0.18], ["N", 0.1667, 0.8333, 0.18], ["N", 0.0, 0.0, 0.18], ["N", 0.1667, 0.3333, 0.18], ["N", 0.3333, 0.6667, 0.18], ["N", 0.3333, 0.1667, 0.18], ["N", 0.5, 0.5, 0.18], ["N", 0.6667, 0.8333, 0.18], ["N", 0.5, 0.0, 0.18], ["N", 0.6667, 0.3333, 0.18], ["N", 0.8333, 0.6667, 0.18], ["N", 0.8333, 0.1667, 0.18], ["Ga", 0.0, 0.5, 0.2218], ["Ga", 0.1667, 0.8333, 0.2218], ["Ga", 0.0, 0.0, 0.2218], ["Ga", 0.1667, 0.3333, 0.2218], ["Ga", 0.3333, 0.6667, 0.2218], ["Ga", 0.3333, 0.1667, 0.2218], ["Ga", 0.5, 0.5, 0.2218], ["Ga", 0.6667, 0.8333, 0.2218], ["Ga", 0.5, 0.0, 0.2218], ["Ga", 0.6667, 0.3333, 0.2218], ["Ga", 0.8333, 0.6667, 0.2218], ["Ga", 0.8333, 0.1667, 0.2218], ["N", 0.1667, 0.6667, 0.2355], ["N", 0.3333, 1.0, 0.2355], ["N", 0.1667, 0.1667, 0.2355], ["N", 0.3333, 0.5, 0.2355], ["N", 0.5, 0.8333, 0.2355], ["N", 0.5, 0.3333, 0.2355], ["N", 0.6667, 0.6667, 0.2355], ["N", 0.8333, 1.0, 0.2355], ["N", 0.6667, 0.1667, 0.2355], ["N", 0.8333, 0.5, 0.2355], ["N", 0.0, 0.8333, 0.2355], ["N", 1.0, 0.3333, 0.2355], ["H", 0.3333, 1.0, 0.2573], ["H", 0.1667, 0.1667, 0.2573], ["H", 0.3333, 0.5, 0.2573], ["H", 0.5, 0.8333, 0.2573], ["H", 0.6667, 0.6667, 0.2573], ["H", 0.6667, 0.1667, 0.2573], ["H", 0.8333, 0.5, 0.2573], ["H", 0.0, 0.8333, 0.2573], ["H", 1.0, 0.3333, 0.2573], ["O", 0.4814, 0.4942, 0.7898], ["Sc", 0.3495, 0.8531, 0.6621], ["Sc", 0.9976, 0.1854, 0.7821], ["Sc", 0.7127, 0.0329, 0.8863], ["Sc", 0.8556, 0.6918, 0.7182], ["O", 0.4839, 0.9913, 0.6379], ["O", 0.1147, 0.2602, 0.7445], ["O", 0.0586, 0.521, 0.901], ["Sc", 0.5417, 0.6645, 0.7604], ["O", 0.3468, 0.4968, 0.8536], ["O", 0.1622, 0.3342, 0.6384], ["Sc", 0.4693, 0.1846, 0.7059], ["O", 0.7819, 0.4657, 0.9047], ["O", 0.1824, 0.8951, 0.7913], ["Sc", 0.1718, 0.0069, 0.6635], ["Pr", 0.2613, 0.9377, 0.8673], ["Sc", 0.3773, 0.3737, 0.8263], ["O", 0.9996, 0.5057, 0.6385], ["O", 0.9615, 0.6407, 0.7469], ["Sc", 0.6707, 0.4834, 0.9384], ["O", 0.5059, 0.8043, 0.741], ["O", 0.0212, 0.9978, 0.9622], ["O", 0.8771, 0.1682, 0.9615], ["O", 0.681, 0.763, 0.8442], ["O", 0.0563, 0.0276, 0.9104], ["Sc", 0.5073, 0.6745, 0.6602], ["O", 0.3814, 0.5171, 0.7381], ["O", 0.0064, 0.4237, 0.7884], ["O", 0.515, 0.4077, 0.907], ["O", 0.8371, 0.1832, 0.6397], ["O", 0.3545, 0.6521, 0.9061], ["Sc", 0.3201, 0.3322, 0.7567], ["O", 0.6411, 0.8532, 0.9065], ["Sc", 0.8571, 0.8659, 0.7717], ["O", 0.1039, 0.0135, 0.852], ["O", 0.3647, 0.1858, 0.7408], ["O", 0.3171, 0.9903, 0.6916], ["O", 0.8582, 0.7261, 0.8069], ["Sc", 0.5057, 0.133, 0.9362], ["O", 0.7244, 0.6983, 0.7456], ["Sc", 0.496, 0.8011, 0.9397], ["O", 0.6585, 0.3147, 0.9583], ["Sc", 0.023, 0.0809, 0.7215], ["Pr", 0.6194, 0.3212, 0.8681], ["Pr", 0.6704, 0.9834, 0.7145], ["O", 0.6832, 0.6771, 0.6841], ["O", 0.8383, 0.669, 0.6382], ["O", 0.6521, 0.812, 0.962], ["O", 0.8612, 0.041, 0.7501], ["Sc", 0.9554, 0.6221, 0.8839], ["O", 0.124, 0.7921, 0.9062], ["O", 0.6034, 0.0017, 0.8504], ["Sc", 0.9301, 0.3347, 0.8278], ["Sc", 0.1666, 0.6636, 0.9362], ["O", 0.5791, 0.477, 0.8436], ["O", 0.6719, 0.8207, 0.6371], ["O", 0.8149, 0.6562, 0.9584], ["Sc", 0.9917, 0.1737, 0.6611], ["O", 0.4995, 0.4992, 0.6386], ["O", 0.8568, 0.006, 0.8589], ["O", 0.2189, 0.2548, 0.7958], ["O", 0.0523, 0.746, 0.8491], ["Sc", 0.2016, 0.4721, 0.8841], ["Sc", 0.1618, 0.5025, 0.6611], ["Pr", 0.833, 0.842, 0.9305], ["Sc", 0.3505, 0.6572, 0.7163], ["O", 0.1906, 0.3225, 0.9617], ["O", 0.3347, 0.6721, 0.6374], ["O", 0.8683, 0.0102, 0.6893], ["O", 0.506, 0.4856, 0.9599], ["O", 0.9929, 0.8235, 0.6846], ["O", 0.3096, 0.1694, 0.639], ["Sc", 0.0452, 0.1467, 0.8762], ["Sc", 0.6654, 0.4995, 0.6637], ["O", 0.0608, 0.3199, 0.8545], ["O", 0.3666, 0.1854, 0.8353], ["O", 0.8322, 0.1537, 0.8077], ["O", 0.4804, 0.8094, 0.686], ["O", 0.9809, 0.0125, 0.8], ["Sc", 0.1764, 0.9708, 0.9347], ["Sc", 0.3308, 0.3365, 0.6644], ["O", 0.1677, 0.8392, 0.6394], ["O", 0.2096, 0.6607, 0.7428], ["O", 0.8363, 0.7264, 0.8862], ["O", 0.6454, 0.1629, 0.9046], ["Pr", 0.1982, 0.8709, 0.742], ["O", 0.1713, 0.826, 0.9608], ["Sc", 0.0046, 0.6659, 0.6626], ["O", 0.1578, 0.1648, 0.6855], ["Pr", 0.012, 0.4668, 0.7367], ["O", 0.1967, 0.3121, 0.9056], ["O", 0.3401, 0.1632, 0.9572], ["O", 0.6878, 0.3545, 0.6397], ["Pr", 0.5426, 0.6249, 0.8811], ["O", 0.1695, 0.6602, 0.6852], ["Sc", 0.6547, 0.63, 0.8139], ["Sc", 0.8336, 0.8375, 0.6609], ["O", 0.5039, 0.98, 0.9579], ["O", 0.8373, 0.5214, 0.6889], ["O", 0.9999, 0.005, 0.6385], ["Sc", 0.718, 0.9593, 0.8251], ["O", 0.3312, 0.5144, 0.6817], ["O", 0.0065, 0.9064, 0.7389], ["O", 0.3484, 0.0595, 0.9074], ["O", 0.991, 0.3374, 0.6854], ["Pr", 0.8689, 0.3326, 0.9287], ["Sc", 0.9021, 0.842, 0.8506], ["Sc", 0.0347, 0.1681, 0.9398], ["O", 0.0149, 0.5139, 0.9602], ["Pr", 0.0147, 0.6524, 0.8038], ["O", 0.6596, 0.1883, 0.7004], ["Sc", 0.8029, 0.3107, 0.6673], ["Sc", 0.1823, 0.0635, 0.811], ["O", 0.9067, 0.1594, 0.9054], ["Sc", 0.3497, 0.3411, 0.9362], ["O", 0.8521, 0.4469, 0.845], ["O", 0.665, 0.8076, 0.7912], ["O", 0.3238, 0.6763, 0.9618], ["O", 0.4959, 0.35, 0.6858]]}, "structure_after_r2scan": {"lattice_angstrom": [[9.567, 5.524, 0.0], [-9.567, 5.524, 0.0], [0.0, 0.0, 46.829]], "sites_fractional": [["Ga", 0.9977, 0.5021, 0.599], ["Ga", 0.1674, 0.8376, 0.5992], ["Ga", 0.9999, 0.004, 0.5985], ["Ga", 0.1654, 0.3356, 0.5985], ["Ga", 0.3337, 0.6716, 0.5982], ["Ga", 0.332, 0.1689, 0.6003], ["Ga", 0.4997, 0.5019, 0.5988], ["Ga", 0.6662, 0.8362, 0.5983], ["Ga", 0.4993, 0.0033, 0.5998], ["Ga", 0.6672, 0.336, 0.6006], ["Ga", 0.8326, 0.6683, 0.5987], ["Ga", 0.8299, 0.1704, 0.6002], ["N", 0.1653, 0.6697, 0.5856], ["N", 0.3319, 0.0037, 0.5856], ["N", 0.1662, 0.1699, 0.5853], ["N", 0.3329, 0.5025, 0.5856], ["N", 0.5005, 0.8369, 0.585], ["N", 0.4997, 0.3345, 0.5864], ["N", 0.6662, 0.6679, 0.5851], ["N", 0.8331, 0.005, 0.5859], ["N", 0.6657, 0.1702, 0.586], ["N", 0.8323, 0.502, 0.5854], ["N", 0.9997, 0.8364, 0.5857], ["N", 0.9986, 0.3357, 0.5857], ["Ga", 0.1663, 0.6671, 0.5438], ["Ga", 0.3333, 0.0007, 0.544], ["Ga", 0.167, 0.1671, 0.5438], ["Ga", 0.3334, 0.5003, 0.5437], ["Ga", 0.5002, 0.8342, 0.5437], ["Ga", 0.5001, 0.333, 0.5443], ["Ga", 0.6667, 0.6667, 0.5436], ["Ga", 0.8334, 0.0011, 0.5439], ["Ga", 0.6666, 0.1672, 0.5442], ["Ga", 0.8329, 0.4999, 0.5439], ["Ga", 0.0002, 0.8337, 0.5438], ["Ga", 0.9996, 0.3334, 0.544], ["N", 0.0, 0.5, 0.53], ["N", 0.1667, 0.8333, 0.53], ["N", 0.0, 0.0, 0.53], ["N", 0.1667, 0.3333, 0.53], ["N", 0.3333, 0.6667, 0.53], ["N", 0.3333, 0.1667, 0.53], ["N", 0.5, 0.5, 0.53], ["N", 0.6667, 0.8333, 0.53], ["N", 0.5, 0.0, 0.53], ["N", 0.6667, 0.3333, 0.53], ["N", 0.8333, 0.6667, 0.53], ["N", 0.8333, 0.1667, 0.53], ["Ga", 0.0, 0.5, 0.4882], ["Ga", 0.1667, 0.8333, 0.4882], ["Ga", 0.0, 0.0, 0.4882], ["Ga", 0.1667, 0.3333, 0.4882], ["Ga", 0.3333, 0.6667, 0.4882], ["Ga", 0.3333, 0.1667, 0.4882], ["Ga", 0.5, 0.5, 0.4882], ["Ga", 0.6667, 0.8333, 0.4882], ["Ga", 0.5, 0.0, 0.4882], ["Ga", 0.6667, 0.3333, 0.4882], ["Ga", 0.8333, 0.6667, 0.4882], ["Ga", 0.8333, 0.1667, 0.4882], ["N", 0.1667, 0.6667, 0.4746], ["N", 0.3333, 1.0, 0.4746], ["N", 0.1667, 0.1667, 0.4746], ["N", 0.3333, 0.5, 0.4746], ["N", 0.5, 0.8333, 0.4746], ["N", 0.5, 0.3333, 0.4746], ["N", 0.6667, 0.6667, 0.4746], ["N", 0.8333, 1.0, 0.4746], ["N", 0.6667, 0.1667, 0.4746], ["N", 0.8333, 0.5, 0.4746], ["N", 0.0, 0.8333, 0.4746], ["N", 1.0, 0.3333, 0.4746], ["Ga", 0.1667, 0.6667, 0.4328], ["Ga", 0.3333, 1.0, 0.4328], ["Ga", 0.1667, 0.1667, 0.4328], ["Ga", 0.3333, 0.5, 0.4328], ["Ga", 0.5, 0.8333, 0.4328], ["Ga", 0.5, 0.3333, 0.4328], ["Ga", 0.6667, 0.6667, 0.4328], ["Ga", 0.8333, 1.0, 0.4328], ["Ga", 0.6667, 0.1667, 0.4328], ["Ga", 0.8333, 0.5, 0.4328], ["Ga", 0.0, 0.8333, 0.4328], ["Ga", 1.0, 0.3333, 0.4328], ["N", 0.0, 0.5, 0.4191], ["N", 0.1667, 0.8333, 0.4191], ["N", 0.0, 0.0, 0.4191], ["N", 0.1667, 0.3333, 0.4191], ["N", 0.3333, 0.6667, 0.4191], ["N", 0.3333, 0.1667, 0.4191], ["N", 0.5, 0.5, 0.4191], ["N", 0.6667, 0.8333, 0.4191], ["N", 0.5, 0.0, 0.4191], ["N", 0.6667, 0.3333, 0.4191], ["N", 0.8333, 0.6667, 0.4191], ["N", 0.8333, 0.1667, 0.4191], ["Ga", 0.0, 0.5, 0.3773], ["Ga", 0.1667, 0.8333, 0.3773], ["Ga", 0.0, 0.0, 0.3773], ["Ga", 0.1667, 0.3333, 0.3773], ["Ga", 0.3333, 0.6667, 0.3773], ["Ga", 0.3333, 0.1667, 0.3773], ["Ga", 0.5, 0.5, 0.3773], ["Ga", 0.6667, 0.8333, 0.3773], ["Ga", 0.5, 0.0, 0.3773], ["Ga", 0.6667, 0.3333, 0.3773], ["Ga", 0.8333, 0.6667, 0.3773], ["Ga", 0.8333, 0.1667, 0.3773], ["N", 0.1667, 0.6667, 0.3636], ["N", 0.3333, 1.0, 0.3636], ["N", 0.1667, 0.1667, 0.3636], ["N", 0.3333, 0.5, 0.3636], ["N", 0.5, 0.8333, 0.3636], ["N", 0.5, 0.3333, 0.3636], ["N", 0.6667, 0.6667, 0.3636], ["N", 0.8333, 1.0, 0.3636], ["N", 0.6667, 0.1667, 0.3636], ["N", 0.8333, 0.5, 0.3636], ["N", 0.0, 0.8333, 0.3636], ["N", 1.0, 0.3333, 0.3636], ["H", 0.3333, 1.0, 0.3419], ["H", 0.1667, 0.1667, 0.3419], ["H", 0.3333, 0.5, 0.3419], ["H", 0.5, 0.8333, 0.3419], ["H", 0.6667, 0.6667, 0.3419], ["H", 0.6667, 0.1667, 0.3419], ["H", 0.8333, 0.5, 0.3419], ["H", 0.0, 0.8333, 0.3419], ["H", 1.0, 0.3333, 0.3419], ["Ga", 0.0014, 0.4995, 0.0002], ["Ga", 0.1673, 0.8307, 0.0005], ["Ga", 0.0015, 0.9962, 0.0011], ["Ga", 0.1696, 0.3324, 0.0007], ["Ga", 0.3298, 0.6643, 0.0006], ["Ga", 0.3333, 0.165, 0.9983], ["Ga", 0.5014, 0.4993, 0.9999], ["Ga", 0.6662, 0.8284, 0.0008], ["Ga", 0.5006, 0.9927, 0.9986], ["Ga", 0.666, 0.3274, 0.9998], ["Ga", 0.8327, 0.6643, 0.9985], ["Ga", 0.8399, 0.1647, 0.9997], ["N", 0.1655, 0.6651, 0.0147], ["N", 0.3369, 0.0002, 0.0125], ["N", 0.169, 0.164, 0.0139], ["N", 0.3357, 0.5002, 0.0136], ["N", 0.4996, 0.83, 0.0139], ["N", 0.5, 0.3297, 0.013], ["N", 0.6677, 0.663, 0.014], ["N", 0.8339, 0.996, 0.0138], ["N", 0.6684, 0.1616, 0.0123], ["N", 0.8313, 0.4965, 0.0128], ["N", 0.9988, 0.828, 0.0137], ["N", 0.0036, 0.3341, 0.014], ["Ga", 0.1664, 0.6664, 0.0557], ["Ga", 0.3342, 0.0006, 0.0547], ["Ga", 0.1675, 0.1664, 0.0554], ["Ga", 0.3339, 0.5003, 0.0553], ["Ga", 0.4999, 0.8332, 0.0554], ["Ga", 0.4997, 0.3326, 0.0549], ["Ga", 0.6671, 0.666, 0.0553], ["Ga", 0.8334, 0.9996, 0.0554], ["Ga", 0.6668, 0.1657, 0.0548], ["Ga", 0.8331, 0.5, 0.0549], ["Ga", 0.9994, 0.8321, 0.0553], ["Ga", 0.0007, 0.3338, 0.0554], ["N", 0.0, 0.5, 0.0691], ["N", 0.1667, 0.8333, 0.0691], ["N", 0.0, 0.0, 0.0691], ["N", 0.1667, 0.3333, 0.0691], ["N", 0.3333, 0.6667, 0.0691], ["N", 0.3333, 0.1667, 0.0691], ["N", 0.5, 0.5, 0.0691], ["N", 0.6667, 0.8333, 0.0691], ["N", 0.5, 0.0, 0.0691], ["N", 0.6667, 0.3333, 0.0691], ["N", 0.8333, 0.6667, 0.0691], ["N", 0.8333, 0.1667, 0.0691], ["Ga", 0.0, 0.5, 0.1109], ["Ga", 0.1667, 0.8333, 0.1109], ["Ga", 0.0, 0.0, 0.1109], ["Ga", 0.1667, 0.3333, 0.1109], ["Ga", 0.3333, 0.6667, 0.1109], ["Ga", 0.3333, 0.1667, 0.1109], ["Ga", 0.5, 0.5, 0.1109], ["Ga", 0.6667, 0.8333, 0.1109], ["Ga", 0.5, 0.0, 0.1109], ["Ga", 0.6667, 0.3333, 0.1109], ["Ga", 0.8333, 0.6667, 0.1109], ["Ga", 0.8333, 0.1667, 0.1109], ["N", 0.1667, 0.6667, 0.1246], ["N", 0.3333, 1.0, 0.1246], ["N", 0.1667, 0.1667, 0.1246], ["N", 0.3333, 0.5, 0.1246], ["N", 0.5, 0.8333, 0.1246], ["N", 0.5, 0.3333, 0.1246], ["N", 0.6667, 0.6667, 0.1246], ["N", 0.8333, 1.0, 0.1246], ["N", 0.6667, 0.1667, 0.1246], ["N", 0.8333, 0.5, 0.1246], ["N", 0.0, 0.8333, 0.1246], ["N", 1.0, 0.3333, 0.1246], ["Ga", 0.1667, 0.6667, 0.1664], ["Ga", 0.3333, 1.0, 0.1664], ["Ga", 0.1667, 0.1667, 0.1664], ["Ga", 0.3333, 0.5, 0.1664], ["Ga", 0.5, 0.8333, 0.1664], ["Ga", 0.5, 0.3333, 0.1664], ["Ga", 0.6667, 0.6667, 0.1664], ["Ga", 0.8333, 1.0, 0.1664], ["Ga", 0.6667, 0.1667, 0.1664], ["Ga", 0.8333, 0.5, 0.1664], ["Ga", 0.0, 0.8333, 0.1664], ["Ga", 1.0, 0.3333, 0.1664], ["N", 0.0, 0.5, 0.18], ["N", 0.1667, 0.8333, 0.18], ["N", 0.0, 0.0, 0.18], ["N", 0.1667, 0.3333, 0.18], ["N", 0.3333, 0.6667, 0.18], ["N", 0.3333, 0.1667, 0.18], ["N", 0.5, 0.5, 0.18], ["N", 0.6667, 0.8333, 0.18], ["N", 0.5, 0.0, 0.18], ["N", 0.6667, 0.3333, 0.18], ["N", 0.8333, 0.6667, 0.18], ["N", 0.8333, 0.1667, 0.18], ["Ga", 0.0, 0.5, 0.2218], ["Ga", 0.1667, 0.8333, 0.2218], ["Ga", 0.0, 0.0, 0.2218], ["Ga", 0.1667, 0.3333, 0.2218], ["Ga", 0.3333, 0.6667, 0.2218], ["Ga", 0.3333, 0.1667, 0.2218], ["Ga", 0.5, 0.5, 0.2218], ["Ga", 0.6667, 0.8333, 0.2218], ["Ga", 0.5, 0.0, 0.2218], ["Ga", 0.6667, 0.3333, 0.2218], ["Ga", 0.8333, 0.6667, 0.2218], ["Ga", 0.8333, 0.1667, 0.2218], ["N", 0.1667, 0.6667, 0.2355], ["N", 0.3333, 1.0, 0.2355], ["N", 0.1667, 0.1667, 0.2355], ["N", 0.3333, 0.5, 0.2355], ["N", 0.5, 0.8333, 0.2355], ["N", 0.5, 0.3333, 0.2355], ["N", 0.6667, 0.6667, 0.2355], ["N", 0.8333, 1.0, 0.2355], ["N", 0.6667, 0.1667, 0.2355], ["N", 0.8333, 0.5, 0.2355], ["N", 0.0, 0.8333, 0.2355], ["N", 1.0, 0.3333, 0.2355], ["H", 0.3333, 1.0, 0.2573], ["H", 0.1667, 0.1667, 0.2573], ["H", 0.3333, 0.5, 0.2573], ["H", 0.5, 0.8333, 0.2573], ["H", 0.6667, 0.6667, 0.2573], ["H", 0.6667, 0.1667, 0.2573], ["H", 0.8333, 0.5, 0.2573], ["H", 0.0, 0.8333, 0.2573], ["H", 1.0, 0.3333, 0.2573], ["O", 0.4722, 0.4939, 0.7896], ["Sc", 0.3491, 0.8585, 0.662], ["Sc", 0.9888, 0.1858, 0.7824], ["Sc", 0.7066, 0.0337, 0.8865], ["Sc", 0.8468, 0.6923, 0.7183], ["O", 0.4835, 0.9961, 0.6379], ["O", 0.1056, 0.2668, 0.7451], ["O", 0.0619, 0.5225, 0.9022], ["Sc", 0.5345, 0.6678, 0.7606], ["O", 0.3443, 0.4951, 0.8535], ["O", 0.1605, 0.3382, 0.6389], ["Sc", 0.4645, 0.1885, 0.7066], ["O", 0.7843, 0.4724, 0.9058], ["O", 0.1762, 0.9028, 0.789], ["Sc", 0.1689, 0.0102, 0.6635], ["Pr", 0.2587, 0.9469, 0.8656], ["Sc", 0.3733, 0.3722, 0.8265], ["O", 0.9992, 0.5095, 0.6389], ["O", 0.9582, 0.646, 0.746], ["Sc", 0.6707, 0.4829, 0.9391], ["O", 0.5079, 0.8117, 0.7407], ["O", 0.0133, 0.995, 0.9617], ["O", 0.8783, 0.1762, 0.9616], ["O", 0.669, 0.765, 0.843], ["O", 0.0501, 0.0253, 0.9099], ["Sc", 0.5051, 0.678, 0.6607], ["O", 0.3667, 0.5232, 0.7392], ["O", 0.0013, 0.4368, 0.7887], ["O", 0.5159, 0.4095, 0.9071], ["O", 0.8367, 0.1891, 0.6399], ["O", 0.3662, 0.6315, 0.9075], ["Sc", 0.3123, 0.3378, 0.7571], ["O", 0.6406, 0.852, 0.9062], ["Sc", 0.8479, 0.8689, 0.7714], ["O", 0.0896, 0.0046, 0.8509], ["O", 0.3534, 0.1875, 0.7408], ["O", 0.3133, 0.9935, 0.6921], ["O", 0.8547, 0.7291, 0.8087], ["Sc", 0.5035, 0.1309, 0.9366], ["O", 0.7171, 0.6918, 0.7474], ["Sc", 0.4942, 0.7931, 0.9395], ["O", 0.6593, 0.3143, 0.9588], ["Sc", 0.0157, 0.087, 0.7215], ["Pr", 0.6187, 0.325, 0.8699], ["Pr", 0.6687, 0.9929, 0.714], ["O", 0.6824, 0.6801, 0.6847], ["O", 0.8369, 0.6723, 0.6386], ["O", 0.6518, 0.8103, 0.9619], ["O", 0.8521, 0.0443, 0.7503], ["Sc", 0.9598, 0.6219, 0.8826], ["O", 0.1138, 0.7913, 0.9069], ["O", 0.5918, 0.0056, 0.8511], ["Sc", 0.9289, 0.3422, 0.8283], ["Sc", 0.1542, 0.6636, 0.9379], ["O", 0.5759, 0.4761, 0.8426], ["O", 0.6701, 0.8223, 0.6373], ["O", 0.813, 0.6584, 0.9586], ["Sc", 0.9887, 0.1777, 0.6613], ["O", 0.4972, 0.5019, 0.639], ["O", 0.8462, 0.009, 0.8581], ["O", 0.2118, 0.2556, 0.7961], ["O", 0.0809, 0.7305, 0.8481], ["Sc", 0.2032, 0.4705, 0.8845], ["Sc", 0.161, 0.5066, 0.6617], ["Pr", 0.8322, 0.8394, 0.9289], ["Sc", 0.3486, 0.6688, 0.7165], ["O", 0.189, 0.3204, 0.9619], ["O", 0.3328, 0.6754, 0.6379], ["O", 0.864, 0.0136, 0.6892], ["O", 0.5045, 0.4839, 0.9605], ["O", 0.9921, 0.8265, 0.6851], ["O", 0.3076, 0.1723, 0.6394], ["Sc", 0.0378, 0.1459, 0.8757], ["Sc", 0.662, 0.5011, 0.6637], ["O", 0.0575, 0.3198, 0.8546], ["O", 0.355, 0.1786, 0.8366], ["O", 0.8289, 0.1594, 0.8083], ["O", 0.4809, 0.8164, 0.6857], ["O", 0.9724, 0.0133, 0.7998], ["Sc", 0.1734, 0.969, 0.9336], ["Sc", 0.328, 0.3402, 0.6648], ["O", 0.1657, 0.8417, 0.6397], ["O", 0.2137, 0.6785, 0.7441], ["O", 0.8343, 0.7265, 0.884], ["O", 0.6449, 0.1676, 0.905], ["Pr", 0.1873, 0.8776, 0.7391], ["O", 0.1682, 0.8293, 0.9615], ["Sc", 0.0021, 0.6686, 0.663], ["O", 0.1543, 0.1678, 0.6859], ["Pr", 0.0193, 0.4754, 0.7368], ["O", 0.1908, 0.3053, 0.9057], ["O", 0.3392, 0.1645, 0.957], ["O", 0.6857, 0.3573, 0.6399], ["Pr", 0.5442, 0.6217, 0.8806], ["O", 0.1681, 0.6636, 0.6861], ["Sc", 0.6479, 0.6294, 0.8132], ["Sc", 0.8315, 0.8405, 0.6611], ["O", 0.502, 0.9769, 0.9579], ["O", 0.8336, 0.522, 0.6886], ["O", 0.9976, 0.0081, 0.6388], ["Sc", 0.7032, 0.9628, 0.8247], ["O", 0.3301, 0.5187, 0.6822], ["O", 0.9926, 0.909, 0.7383], ["O", 0.3485, 0.0544, 0.9078], ["O", 0.9893, 0.3417, 0.6865], ["Pr", 0.8672, 0.3338, 0.928], ["Sc", 0.8847, 0.8446, 0.849], ["Sc", 0.0318, 0.1675, 0.9395], ["O", 0.0057, 0.5121, 0.961], ["Pr", 0.0221, 0.6663, 0.8012], ["O", 0.6554, 0.1931, 0.701], ["Sc", 0.8014, 0.3167, 0.6681], ["Sc", 0.1741, 0.0639, 0.8102], ["O", 0.9016, 0.1584, 0.9053], ["Sc", 0.3482, 0.3452, 0.936], ["O", 0.8423, 0.4374, 0.8484], ["O", 0.6575, 0.8108, 0.791], ["O", 0.3175, 0.6766, 0.9617], ["O", 0.4929, 0.3543, 0.6865]]}, "definitions": "The barrier for holes is the channel's valence edge less the insulator's, and that for electrons is the insulator's conduction edge less the channel's. By our own rule, the glass's valence edge passes over one filled level for every 20 anions, which in oxides usually puts it 0.2 to 0.7 eV under the highest, and with nitrogen can put it further. Its conduction edge passes over up to as many empty levels that are spread over fewer than ten atoms.", "run_times": ["r²SCAN and HSE06 on the channel's crystal in our DFT code (4 atoms): 11 s on 16 vCPUs (Intel Xeon).", "melt, quench and vibrations of the glass with PET-MAD, 6 runs (100 atoms): 1,123 to 3,003 s each on 4 vCPUs (AMD EPYC, Intel Xeon).", "r²SCAN relaxation of the glass in our DFT code, 6 runs (100 atoms): 107 to 487 s each on 16 vCPUs (AMD EPYC, Intel Xeon).", "levels of the glass in our DFT code, once with HSE06 and twice with dielectric-dependent PBE0, 6 runs (100 atoms): 271 to 614 s each on 16 vCPUs (AMD EPYC, Intel Xeon).", "melt and quench of the insulator on the channel with PET-MAD, 10 runs (287 atoms): 831 to 2,066 s each on 16 vCPUs (AMD EPYC).", "r²SCAN relaxation of the stack in our DFT code, 10 runs (377 atoms): 395 to 1,135 s each on 16 vCPUs (AMD EPYC, Intel Xeon)."]}